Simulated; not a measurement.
{"formula": "Zr2Rh5As", "space_group": "Pbam", "property": "relaxed structure and formation energy", "method": {"name": "r²SCAN", "program": "dft", "known_error": "On alloys and other crystals with few anions or none in our tests, it missed measured formation enthalpies by 0.05 eV per atom and volumes by 1.5% on average. Its competing phases and elements may have used any of our builds. Put on one zero, their energies agreed within 0.13 meV per atom in nine of ten, but about one magnetic run in fifty ended in another state."}, "notes": ["A learned potential took the relaxation's first steps, and DFT finished it. No distortion of lower symmetry was looked for, except any that an order of spins or orbitals brings, so the crystal may be unstable against one.", "The hull is built from a list of measured and predicted phases of these elements, in the same method. Most of those were relaxed by a learned potential and then loosely by DFT, which in a few left the potential's cell as it was.", "In our tests the cohesive energies of 22 transition metals missed by 0.4 eV per atom on average, and a compound carries its elements' errors in proportion.", "A label such as Rh1 counts that element's sites, in the structure's order.", "The formation energy is relative to ω-Zr (lower in r²SCAN than its usual form), fcc Rh and black As (not its usual form).", "Our list of phases has no other structure of this formula, so none was compared."], "caution": "Some of these results are doubtful; see the notes after them.", "structure": {"cell": {"a": 5.601, "b": 10.888, "c": 4.017}, "sites": [["Zr", "4g", 0.1785, 0.1421, 0], ["Rh", "2b", 0, 0, 0.5], ["Rh", "4g", 0.1885, 0.3939, 0], ["Rh", "4h", 0.0655, 0.7441, 0.5], ["As", "2d", 0, 0.5, 0.5]], "relaxed_in": "r²SCAN", "before_relaxation": {"source": "a guess, made by putting other elements into another crystal's structure, and relaxing or resizing it with learned potentials", "space_group": "Pbam", "cell": {"a": 5.59, "b": 10.942, "c": 4.028}, "sites": [["Zr", "4g", 0.1739, 0.1424, 0], ["Rh", "2b", 0, 0, 0.5], ["Rh", "4g", 0.1846, 0.3946, 0], ["Rh", "4h", 0.0669, 0.7434, 0.5], ["As", "2d", 0, 0.5, 0.5]]}}, "values": {"formation_energy_eV_per_atom": -0.876, "energy_above_hull_meV_per_atom": 0, "cohesive_energy_eV_per_atom": 6.06, "band_gap_eV": 0.0, "states_at_fermi_level_per_eV_per_atom": 0.05, "unenhanced_sommerfeld_coefficient_mJ_per_K2_per_mol_of_atoms": 0.11, "density_g_per_cm3": 10.46, "volume_Å3_per_atom": 15.31, "magnetic_order": "none", "dimensions_of_bonding": 3, "is_polar": false, "nearest_neighbours_Å": {"Rh–As": 2.55, "Zr–Rh": 2.71}, "neighbours": {"Zr": "10 Rh at 2.71 to 2.88 Å and 2 As at 3.11 Å", "Rh1": "4 Zr at 2.73 Å, 2 As at 2.80 Å and 6 Rh (2 at 2.81 and 4 at 2.90 Å)", "Rh2": "2 As at 2.55 Å, 4 Zr at 2.74 to 2.88 Å and 7 Rh at 2.88 to 3.13 Å", "Rh3": "1 As at 2.68 Å, 4 Zr (2 at 2.71 and 2 at 2.73 Å) and 7 Rh at 2.80 to 2.93 Å", "As": "8 Rh (4 at 2.55, 2 at 2.68 and 2 at 2.80 Å) and 4 Zr at 3.11 Å [distorted AsRh₈Zr₄ cuboctahedron]"}, "shortest_distances_of_other_pairs_Å": {"Zr–Zr": 3.66}, "lowest_mixture_of_other_formulas": [{"formula": "ZrRh3", "space_group": "Pm-3m", "share_of_atoms": 0.625, "formation_energy_eV_per_atom": -0.74, "structure_is_from": "the Materials Project"}, {"formula": "ZrRhAs", "space_group": "Pnma", "share_of_atoms": 0.281, "formation_energy_eV_per_atom": -1.164, "structure_is_by_analogy": true}, {"formula": "Rh2As", "space_group": "Fm-3m", "share_of_atoms": 0.094, "formation_energy_eV_per_atom": -0.525, "structure_is_from": "the Materials Project"}], "energy_above_that_mixture_meV_per_atom": -37}, "notes_on_the_results": {"notes": ["The states at the Fermi level are averaged over about 0.1 eV. Its bands overlap so little that this average may be what gives it most of them, so they and the Sommerfeld coefficient are only rough.", "The relaxed crystal is itself among the listed phases, one built by analogy with a form of Sc₂Rh₅As.", "No lower state came from starting with parallel spins.", "It has no gap, as the valence and conduction bands overlap, by at least 0.16 eV.", "Its bands, in r²SCAN, touch or overlap only slightly, and that functional can close a real gap."]}, "run_times": {"relaxation_and_ground_state": ["The learned potential PET-MAD, first guess at the structure, which DFT may not use (16 atoms): 15 s on 4 vCPUs (Intel Xeon).", "r²SCAN single point, 2 runs (16 atoms): 14 s (140 k-points, light settings) and 56 s (40 k-points, spin-polarised) on 4 vCPUs.", "r²SCAN single point, 3 runs (16 atoms): from 9 s (140 k-points, spin-polarised, light settings) to 13 s (378 k-points) on 16 vCPUs (AMD EPYC), summing to 34 s.", "r²SCAN relaxation, 2 runs (16 atoms): 10 s (80 k-points, 5 steps) and 10 s (180 k-points, 3 steps) on 16 vCPUs (AMD EPYC).", "r²SCAN single point with band energies, 3 runs (16 atoms, 180 k-points): from 10 s (bands at 34 k-points) to 34 s (bands at 551 k-points) on 16 vCPUs (AMD EPYC), summing to 64 s.", "r²SCAN single point with band energies (16 atoms, 180 k-points, bands at 10 k-points): 26 s on 4 vCPUs (AMD EPYC).", "Together these used 39 vCPU-minutes."]}}